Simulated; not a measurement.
{"material": "amorphous SiO₂/largely crystalline HfO₂ with an oxide layer of 50% Ga and 50% Li", "family": "dipole layers between amorphous silica and largely crystalline hafnia", "design": {"dopant": "Li", "codopant": "Ga", "share": 50}, "added_cations_1e14_per_cm2": {"Ga": 3.63, "Li": 3.63}, "method": "Learned potentials made this structure. NEP89 quenched the two films, and PET-MAD relaxed them, and then, with every mass set to 25 u, melted the middle of the stack at 5000 K, held it at 3200 K for 4.5 ps, cooled it to 1400 K in 9 ps and then to 100 K, and relaxed it. r²SCAN at 500 eV (PAW, Γ point, dipole correction) then relaxed it for up to 12 steps, towards 0.12 eV/Å. Atoms tagged 0 stayed where the potentials put them, and those tagged 2 moved as one body. The undoped stacks' and crystalline oxides' values were calculated beforehand in the DFT code, with the same PAW files. A threshold shift is the vacuum step of a blank, which is the same stack with a layer of HfO₂, less this stack's.", "check_against_measurements": "This method missed its check: for six elements, differences between mean shifts were 0.32 V off, where 0.25 was allowed and predicting no change gives 0.44. That supports a large change's direction, and not its size. The other quantities are unchecked. No measured shift was compared for Ga. No measured shift was compared for Li.", "limits": "There is no silicon channel, gate metal or fixed charge, and the layer was put at the interface by hand. The potentials have no explicit long-range electrostatics. PET-MAD's energies favour large dipoles more than r²SCAN's do, so it probably exaggerates differences between layers. The slab's free faces can set its gap. The melt's height is fixed by an assumed volume for each oxide, which the added thickness mostly repeats.", "note": "This is one small glass. Its step scatters from glass to glass by 0.6 to 1.2 V, depending on the layer, so only the mean of many is a prediction. A state's shares are as the DFT code divides it among the atoms, and another division would give other shares.", "zero_of_the_shifts": "The blank only adds HfO₂ to HfO₂, which should shift nothing, yet its vacuum step lies 0.26 ± 0.05 V from that of the stack with no layer, for an unknown cause. So the zero of these shifts is unsure by about that much, and those from the blank were mostly more negative than the measured ones.", "threshold_shift_of_all_cells_V": {"mean": -0.603, "standard_error": 0.082, "cells": 127, "mean_from_the_stack_with_no_layer": -0.336}, "r2SCAN": {"vacuum_step_hafnia_less_silica_eV": -1.847, "slab_gap_eV": 3.766, "highest_filled_state_shares": {"Si": 0.01, "O": 0.95, "Hf": 0.03, "Li": 0.0, "Ga": 0.0}, "lowest_empty_state_shares": {"Si": 0.0, "O": 0.39, "Hf": 0.6, "Li": 0.0, "Ga": 0.0}, "threshold_shift_V": 0.339, "largest_force_left_eV_per_angstrom": 0.087, "dopants": {"Ga": {"effective_coordination_number": 3.89, "oxygen_bond_angstrom": 1.853, "share_of_its_oxygens_on_Si": 0.57, "share_of_its_oxygens_on_Hf": 0.57}, "Li": {"effective_coordination_number": 2.68, "oxygen_bond_angstrom": 1.869, "share_of_its_oxygens_on_Si": 0.7, "share_of_its_oxygens_on_Hf": 0.5}}, "Si_O_Si_bridges": 40, "oxygens_on_one_Si": 16, "O_O_bonds": 0}, "structure_from_the_learned_potentials": {"cell_angstrom": [10.5, 10.5, 28.0], "elements": "Si O O O O O O Si O Si O O Si O Si Si O O O O O O O Si O Si Si Si O Si O O Si O Si O O O Si Si O O O O O O Si Si O O O O O O Si Si O O O O O Si Si O O O O Si O Si O Si O Hf Hf O Hf Hf Hf O O Hf Hf O O Hf Hf O Hf O O O O O O O Hf O Hf Hf O O O Hf O O O O O O Hf O O Hf O O O Hf O O O Hf O O O Hf O Hf O O O O O O O Hf Hf O Hf Hf O O O O Li Ga O O Ga Li Li O O O Ga O Li Ga O O", "tags": "0001010101010001011001101010100111000001011010011110001100101100101111101222212122212212112121222111122122112211111112222221122111212121122121111111111111111111", "positions_angstrom": [[4.192, 7.309, 6.194], [10.113, 2.678, 6.87], [5.676, 0.878, 5.072], [4.156, 4.415, 14.546], [7.445, 2.252, 6.577], [3.422, 7.258, 11.612], [2.158, 2.069, 6.348], [3.959, 8.729, 11.147], [2.629, 6.923, 5.966], [0.267, 0.73, 11.753], [1.363, 6.406, 8.294], [4.234, 4.612, 12.035], [7.486, 5.762, 8.528], [6.693, 7.176, 8.415], [5.198, 10.013, 5.891], [8.227, 0.362, 9.768], [8.448, 8.192, 6.327], [7.806, 5.364, 10.042], [9.717, 7.073, 11.165], [10.499, 6.681, 5.926], [5.989, 3.708, 5.204], [2.793, 9.609, 10.494], [2.347, 5.166, 10.423], [3.377, 1.341, 7.144], [8.107, 8.802, 15.571], [1.363, 6.176, 6.666], [7.982, 10.047, 14.617], [5.959, 2.256, 5.954], [9.419, 0.226, 14.409], [1.162, 3.162, 7.03], [6.44, 9.789, 6.912], [4.809, 9.533, 14.914], [1.3, 4.929, 9.242], [9.333, 0.449, 10.991], [8.837, 1.728, 7.174], [5.156, 6.067, 5.834], [8.263, 9.516, 8.73], [6.666, 4.734, 7.574], [5.213, 7.354, 9.032], [1.245, 2.781, 13.832], [4.788, 8.552, 5.287], [2.746, 2.662, 13.257], [4.782, 5.982, 9.802], [4.737, 2.256, 7.054], [6.805, 0.624, 10.489], [1.644, 3.34, 8.585], [6.424, 5.077, 5.98], [5.552, 8.968, 13.577], [6.994, 9.73, 13.358], [3.757, 6.78, 15.515], [0.254, 2.225, 12.588], [8.926, 6.031, 7.844], [8.643, 1.626, 8.782], [3.774, 10.405, 6.56], [4.193, 3.436, 13.192], [9.229, 5.645, 10.839], [4.245, 7.67, 7.791], [7.83, 5.786, 5.479], [5.163, 8.554, 10.084], [1.404, 4.589, 6.343], [8.999, 4.609, 12.116], [8.306, 4.661, 13.607], [8.938, 6.659, 6.334], [8.978, 0.225, 6.562], [0.776, 9.989, 12.576], [2.813, 1.052, 8.641], [10.346, 4.718, 9.962], [2.736, 0.725, 10.179], [1.245, 1.199, 10.554], [3.729, 5.739, 11.016], [5.38, 2.337, 12.992], [8.029, 9.513, 7.12], [5.815, 9.863, 17.223], [9.591, 1.458, 22.502], [4.344, 9.292, 21.401], [0.845, 7.852, 22.925], [6.092, 1.456, 22.502], [1.111, 7.92, 17.572], [9.591, 6.708, 22.501], [4.222, 9.646, 19.306], [2.593, 8.175, 21.108], [7.841, 9.294, 21.404], [2.593, 6.704, 22.498], [1.044, 6.433, 16.072], [0.839, 5.412, 22.867], [0.842, 4.041, 21.399], [2.429, 5.32, 18.805], [7.837, 5.414, 22.874], [2.482, 0.264, 18.779], [0.688, 1.372, 18.771], [7.843, 2.606, 22.928], [0.862, 4.026, 19.295], [6.093, 2.927, 21.113], [4.392, 1.934, 15.836], [7.844, 7.856, 22.928], [4.342, 7.853, 22.927], [7.841, 4.044, 21.402], [9.727, 8.845, 17.515], [9.248, 1.924, 15.563], [5.772, 0.515, 18.881], [6.276, 2.151, 17.972], [2.592, 2.924, 21.107], [4.34, 2.603, 22.926], [7.518, 8.299, 17.41], [7.838, 0.165, 22.877], [9.58, 0.205, 20.917], [5.604, 7.397, 13.429], [1.171, 4.36, 14.41], [0.845, 2.603, 22.926], [2.588, 0.2, 20.916], [4.391, 8.155, 17.001], [5.659, 7.395, 18.467], [4.392, 4.466, 19.207], [4.625, 3.165, 17.342], [2.8, 4.307, 17.055], [2.538, 9.472, 17.149], [0.767, 1.851, 15.077], [0.843, 9.291, 21.4], [9.591, 8.179, 21.113], [6.088, 0.204, 20.916], [0.839, 0.162, 22.869], [4.342, 4.042, 21.4], [2.589, 5.45, 20.915], [9.832, 3.802, 16.716], [8.994, 5.808, 14.537], [6.093, 6.705, 22.501], [6.086, 5.453, 20.915], [6.398, 5.545, 18.68], [0.936, 9.349, 19.3], [8.09, 6.582, 18.211], [4.343, 0.162, 22.872], [6.152, 7.418, 16.118], [6.093, 8.178, 21.113], [3.91, 1.636, 18.625], [9.58, 5.454, 20.916], [5.611, 5.971, 14.875], [9.716, 3.159, 18.579], [9.592, 2.929, 21.113], [2.592, 1.455, 22.499], [9.703, 10.411, 18.763], [4.342, 5.411, 22.871], [5.825, 4.816, 16.878], [8.003, 4.056, 19.258], [7.725, 9.724, 19.129], [9.523, 6.529, 19.416], [5.496, 0.567, 15.721], [0.752, 6.563, 18.882], [4.693, 9.65, 12.313], [10.309, 5.181, 15.555], [9.922, 3.162, 11.093], [0.26, 8.355, 11.796], [7.286, 0.871, 15.354], [9.003, 1.435, 17.584], [3.93, 1.491, 10.885], [5.502, 1.106, 11.632], [8.681, 3.23, 14.28], [0.75, 10.437, 14.339], [2.621, 5.3, 15.482], [6.735, 4.89, 13.64], [3.022, 7.073, 18.026]]}, "structure_after_r2SCAN": {"cell_angstrom": [10.5, 10.5, 28.0], "elements": "Si O O O O O O Si O Si O O Si O Si Si O O O O O O O Si O Si Si Si O Si O O Si O Si O O O Si Si O O O O O O Si Si O O O O O O Si Si O O O O O Si Si O O O O Si O Si O Si O Hf Hf O Hf Hf Hf O O Hf Hf O O Hf Hf O Hf O O O O O O O Hf O Hf Hf O O O Hf O O O O O O Hf O O Hf O O O Hf O O O Hf O O O Hf O Hf O O O O O O O Hf Hf O Hf Hf O O O O Li Ga O O Ga Li Li O O O Ga O Li Ga O O", "tags": "0001010101010001011001101010100111000001011010011110001100101100101111101222212122212212112121222111122122112211111112222221122111212121122121111111111111111111", "positions_angstrom": [[4.192, 7.309, 6.194], [10.113, 2.678, 6.87], [5.676, 0.878, 5.072], [4.212, 4.252, 14.552], [7.445, 2.252, 6.577], [3.438, 7.208, 11.619], [2.158, 2.069, 6.348], [3.978, 8.683, 11.176], [2.629, 6.923, 5.966], [0.306, 0.648, 11.748], [1.363, 6.406, 8.294], [4.213, 4.541, 12.033], [7.486, 5.762, 8.528], [6.693, 7.176, 8.415], [5.198, 10.013, 5.891], [8.26, 0.349, 9.763], [8.448, 8.192, 6.327], [7.798, 5.312, 10.033], [9.645, 6.974, 11.264], [10.499, 6.681, 5.926], [5.989, 3.708, 5.204], [2.83, 9.579, 10.512], [2.355, 5.149, 10.412], [3.377, 1.341, 7.144], [8.258, 8.596, 15.695], [1.363, 6.176, 6.666], [8.075, 9.784, 14.68], [5.959, 2.256, 5.954], [9.492, -0.011, 14.421], [1.162, 3.162, 7.03], [6.44, 9.789, 6.912], [4.898, 9.301, 14.982], [1.299, 4.927, 9.237], [9.384, 0.385, 10.967], [8.837, 1.728, 7.174], [5.156, 6.067, 5.834], [8.263, 9.516, 8.73], [6.666, 4.734, 7.574], [5.213, 7.354, 9.032], [1.317, 2.583, 13.875], [4.788, 8.552, 5.287], [2.806, 2.499, 13.262], [4.79, 5.97, 9.797], [4.737, 2.256, 7.054], [6.854, 0.585, 10.511], [1.644, 3.34, 8.585], [6.424, 5.077, 5.98], [5.589, 8.764, 13.615], [7.085, 9.423, 13.439], [3.861, 6.532, 15.691], [0.3, 2.106, 12.632], [8.926, 6.031, 7.844], [8.643, 1.626, 8.782], [3.774, 10.405, 6.56], [4.216, 3.337, 13.165], [9.198, 5.55, 10.872], [4.245, 7.67, 7.791], [7.83, 5.786, 5.479], [5.171, 8.542, 10.095], [1.404, 4.589, 6.343], [9.027, 4.464, 12.126], [8.405, 4.464, 13.655], [8.938, 6.659, 6.334], [8.978, 0.225, 6.562], [0.82, 9.892, 12.541], [2.813, 1.052, 8.641], [10.356, 4.701, 9.973], [2.77, 0.687, 10.174], [1.29, 1.17, 10.576], [3.744, 5.694, 11.013], [5.436, 2.286, 12.965], [8.029, 9.513, 7.12], [5.964, 9.57, 17.297], [9.769, 1.09, 22.59], [4.521, 8.923, 21.489], [1.022, 7.484, 23.014], [6.27, 1.088, 22.591], [1.281, 7.582, 17.702], [9.769, 6.339, 22.589], [4.4, 9.278, 19.38], [2.771, 7.807, 21.197], [8.019, 8.926, 21.492], [2.77, 6.336, 22.586], [1.166, 6.129, 16.197], [1.017, 5.044, 22.956], [1.02, 3.673, 21.488], [2.596, 4.978, 18.902], [8.015, 5.046, 22.963], [2.652, -0.078, 18.879], [0.862, 1.022, 18.861], [8.021, 2.238, 23.016], [1.034, 3.667, 19.377], [6.27, 2.559, 21.201], [4.511, 1.665, 15.919], [8.021, 7.487, 23.017], [4.519, 7.484, 23.015], [8.019, 3.676, 21.491], [9.899, 8.487, 17.624], [9.316, 1.68, 15.592], [5.937, 0.186, 18.97], [6.439, 1.83, 18.064], [2.77, 2.556, 21.196], [4.518, 2.235, 23.015], [7.684, 7.956, 17.487], [8.015, -0.203, 22.965], [9.758, -0.163, 21.006], [5.567, 7.184, 13.48], [1.256, 4.131, 14.499], [1.022, 2.235, 23.014], [2.766, -0.168, 21.004], [4.538, 7.854, 17.173], [5.888, 7.054, 18.558], [4.563, 4.103, 19.303], [4.781, 2.847, 17.446], [2.961, 4.013, 17.134], [2.706, 9.134, 17.259], [0.843, 1.608, 15.085], [1.021, 8.923, 21.488], [9.769, 7.811, 21.201], [6.265, -0.164, 21.005], [1.017, -0.206, 22.958], [4.52, 3.674, 21.488], [2.767, 5.082, 21.004], [9.943, 3.509, 16.788], [9.12, 5.578, 14.603], [6.27, 6.336, 22.59], [6.264, 5.085, 21.003], [6.588, 5.189, 18.746], [1.107, 9.007, 19.395], [8.277, 6.203, 18.213], [4.52, -0.207, 22.96], [6.293, 7.152, 16.183], [6.271, 7.809, 21.202], [4.081, 1.288, 18.726], [9.758, 5.086, 21.004], [5.685, 5.777, 14.918], [9.897, 2.81, 18.633], [9.77, 2.56, 21.201], [2.77, 1.087, 22.588], [9.866, 10.069, 18.832], [4.52, 5.042, 22.959], [5.966, 4.496, 16.967], [8.193, 3.706, 19.346], [7.894, 9.381, 19.207], [9.68, 6.091, 19.458], [5.605, 0.287, 15.817], [0.919, 6.209, 18.992], [4.742, 9.516, 12.381], [10.403, 4.913, 15.638], [10.11, 3.14, 11.142], [0.148, 8.308, 11.8], [7.377, 0.625, 15.397], [9.2, 1.094, 17.624], [3.985, 1.429, 10.87], [5.549, 1.071, 11.62], [8.779, 3.018, 14.312], [0.827, 10.229, 14.328], [2.726, 5.043, 15.585], [6.837, 4.706, 13.711], [3.197, 6.752, 18.207]]}, "run_times": ["melt and quench of 2 cells with the learned potential PET-MAD, 64 runs (160 atoms): 3,092 to 6,317 s each on 4 vCPUs (AMD EPYC, Intel Xeon).", "r²SCAN relaxation, 128 runs (160 atoms): 94 to 675 s each on 16 vCPUs (AMD EPYC, Intel Xeon).", "HSE06 single point, 4 runs (160 atoms): 408 to 799 s each on 16 vCPUs (AMD EPYC, Intel Xeon)."]}